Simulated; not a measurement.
{"step": "AlH(iPr-amd)* → Al(iPr-amd)* + H*", "abbreviations": {"iPr-amd": "N,N'-diisopropylacetamidinate, C8H17N2"}, "face": "NiAl(100)", "about": "Part of a network of reactions for the thermal atomic layer deposition of NiAl on itself. The slab was cut from the crystal at rev-vdW-DF2's lattice (a = 2.881 Å), and is 8.6 Å thick, with its lowest 57% of atoms held and Al outermost. In rev-vdW-DF2 its surface energy is 26% above that of the lowest face that was tried, (110), at chemical potentials midway between those of the film's equilibria with its two neighbouring solids. In rev-vdW-DF2's tests of this slab with Cl, CO and an adatom, a finer k-mesh than the energies' moved an energy of adsorption by up to 0.02 eV (1.4%), a wider cell (where the site was the same) by 0.007 eV (0.4%), and more held layers by 0.03 eV (1.9%), where the percentages are of those energies' mean size.", "method": "Plane-wave PAW DFT in our DFT code. rev-vdW-DF2 made the structures and vibrations, from starts that learned potentials proposed, and r²SCAN+rVV10, optB88-vdW and RPBE are single points on those structures. optB88-vdW is close kin to rev-vdW-DF2, so their agreement shows little, and RPBE has no dispersion, so it binds large fragments too weakly. A star marks what is adsorbed. Each fragment is alone in its cell on a clean face, where a film that grows is crowded and rough. Energies are electronic, with no zero-point energy unless they say so. The slab is Al72Ni54, with its lowest 72 atoms held, in a cell of 1.49 nm² by 27.5 Å, with a dipole correction. Its k-mesh is 2×2 shifted for structures and 3×3 shifted for energies, which are extrapolated from a Gaussian smearing of 0.2 eV. Each energy had a search for lower electronic states. rev-vdW-DF2's also tested for a magnet, and the other methods have spin only where it found one. Wavenumbers are with the slab held still, so by the reduced mass the stretch of a bond to one of its atoms is too low, by up to about half where that atom is much the lighter. Reactants and products are each at their lowest found, and apart, from runs that aren't among those timed here. Atoms count as bonded within 1.22 times the sum of their covalent radii plus 0.1 Å, and hollows of different stacking aren't told apart.", "search": "The learned potential PET-MAD began 18 scans and 40 guesses with the bonds half made, and refined the lowest, which it also tried at 24 other places. Another learned potential climbed from 32 copies of the lowest tops. DFT tried 3 of the lowest paths, and a lower one may exist. Moves between sites and conformers are taken to be faster than the step. One calculator jumped between all these structures, which is the likely cause of any warning on its trajectory's energy.", "known_errors": ["Against 15 barriers of small molecules on Ru, Rh, Ir and NiAl, derived from measurements (three are those of functionals that match molecular beams, one of them RPBE), the mean absolute error was 0.41 eV (46% of the mean size) in rev-vdW-DF2, 0.50 (55%) in r²SCAN+rVV10, 0.35 (39%) in optB88-vdW and 0.16 (18%) in RPBE. On average rev-vdW-DF2 put the 7 from the gas 0.56 eV (77%) too low, the 5 splittings on the surface 0.29 eV (31%) too low and the 3 recombinations 0.28 eV (22%) too high. In rev-vdW-DF2, 29 differences between them of over 0.2 eV (0.87 on average) were 58% off, and 86% had the right sign. So rev-vdW-DF2 missed our pass mark (0.2 eV and 25%, with differences under 50% off and 85% right in sign). RPBE met it. Trends between faces are barely tested. No measured case had a halogen, a precursor or a large ligand, or was on Mo or a silicide.", "In all 26 whole reactions that were checked against tabulated enthalpies (of metal halides, carbonyls and RuO₄), all four methods put the way from the gaseous precursor to the film too far uphill, by a mean 1.6 to 1.9 eV a molecule (47% to 57% of the mean size). Their spread doesn't show this error, and how it's shared among the steps is unknown.", "A random 162 steps were searched again on PET-MAD alone, about three times as hard and from another seed. In rev-vdW-DF2 its top was over 0.1 eV lower (about 14% of a typical barrier) in 24, and that much higher in 11. Only 10 of the lower ones were converged saddles that lead to the products, and those were at most 0.5 eV lower.", "As a test of the program alone, VASP made r²SCAN+rVV10 single points on the same structures for 1099 steps of smaller fragments without spin. Its barriers differed from our DFT code's by a mean 0.004 eV (0.6% of their mean size), and by at most 0.03."], "outcome": "The top is a saddle that was converged on DFT's forces, with a negative curvature along its mode. DFT relaxations from its two sides gave the structures before and after it. Those could stop at 0.05 eV/Å, so either may be a shelf and no true minimum.", "top_above_the_reactants_eV": {"r²SCAN+rVV10": 1.29, "optB88-vdW": 1.3, "RPBE": 1.04}, "reaction_energy_eV": {"rev-vdW-DF2": 0.04, "r²SCAN+rVV10": 0.04, "optB88-vdW": 0.09, "RPBE": 0.12, "range": "0.08 eV, of values near zero (0.05 eV without RPBE)", "signs": "agree"}, "rates": {"about": "By transition-state theory, at kT/h over the highest in free energy of the top and the two sides, with no tunnelling, diffusion or count of equivalent paths. Where two fragments meet, a constant is per site, and is to be multiplied by both coverages. The adsorbate's atoms vibrate harmonically on a rigid slab, with imaginary modes and those under 50 cm⁻¹ raised to that, which understates the entropy of what is loosely bound.", "°C": [200, 300, 400], "forward": {"rev-vdW-DF2_zero_point_change_to_the_top_eV": -0.03, "rev-vdW-DF2_prefactor_over_the_top_at_300_°C_per_s": "5.6e+13", "log10_rate_constant_per_s": {"rev-vdW-DF2": [3.4, 5.0], "r²SCAN+rVV10": [0.3, 2.7, 4.4], "optB88-vdW": [0.1, 2.5, 4.3], "RPBE": [2.9, 4.8, 6.2], "range_without_RPBE": [1.1, 0.9, 0.7]}}, "backward": {"rev-vdW-DF2_zero_point_change_to_the_top_eV": 0.0, "rev-vdW-DF2_prefactor_over_the_top_at_300_°C_per_s": "3.3e+13", "log10_rate_constant_per_s": {"rev-vdW-DF2": [1.1, 3.3, 4.8], "r²SCAN+rVV10": [0.2, 2.5, 4.2], "optB88-vdW": [0.6, 2.9, 4.5], "RPBE": [3.7, 5.5, 6.7], "range": [3.5, 3.0, 2.5], "range_without_RPBE": [0.9, 0.8, 0.6]}}}, "in_rev-vdW-DF2": {"apart": {"AlH(iPr-amd)*": "Al to 3 Al; C to 1 Al; N to 1 Al (×2)", "Al(iPr-amd)*": "Al to 4 Al; C to 1 Al; N to 1 Al; N to 2 Al", "H*": "H to 1 Al"}, "along_the_path": {"before": {"eV_against_the_top_on_the_structures_mesh": -0.39, "parting_Al1–H29_Å": 1.82, "bonded": "Al to 4 Al and 1 Ni; N to 1 Al (×2); H to 1 Al"}, "top": {"eV_against_the_top_on_the_structures_mesh": 0.0, "parting_Al1–H29_Å": 3.06, "bonded": "Al to 4 Al; N to 1 Al (×2); H to 1 Al"}, "after": {"eV_against_the_top_on_the_structures_mesh": -0.44, "parting_Al1–H29_Å": 4.39, "bonded": "Al to 4 Al; N to 1 Al (×2); H to 1 Al"}}, "at_the_top": {"bonds_to_the_slab_Å": {"Al1–Al(s)": [2.55, 2.6, 2.75, 2.82], "N7–Al(s)": [2.03], "N18–Al(s)": [2.04], "H29–Al(s)": [1.69]}, "own_bonds_Å": {"C2–C6": 1.51, "C6–N7": 1.31, "N7–C8": 1.5, "C8–C10": 1.53, "C8–C14": 1.53, "Al1–N18": 2.1, "C6–N18": 1.43, "N18–C19": 1.54, "C19–C21": 1.53, "C19–C25": 1.53}, "bader_charge_e": "not given, as its basins were doubtful", "work_function_eV": {"clean": 4.24, "with_it": 3.26}, "largest_move_of_a_slab_atom_Å": 0.18, "wavenumbers_cm-1": "422i 49 66 76 93 105 106 143 151 158 182 196 203 218 229 241 255 265 277 294 324 351 366 388 414 446 497 559 583 607 683 736 775 853 872 894 901 913 929 936 994 998 1083 1097 1103 1117 1136 1146 1190 1278 1280 1338 1340 1346 1348 1352 1365 1369 1408 1416 1418 1424 1428 1435 1440 1444 1447 1457 1463 1495 2817 2861 2910 2922 2928 2940 2956 2981 2987 2990 3005 3009 3013 3015 3020 3025 3062", "structure_Å": "Al1 0.00 0.00 1.67; C2 -1.88 1.90 3.92; H3 -1.06 1.22 4.15; H4 -2.59 1.90 4.76; H5 -1.46 2.91 3.83; C6 -2.53 1.51 2.62; N7 -3.50 2.19 2.07; C8 -4.25 3.26 2.82; H9 -4.87 3.73 2.02; C10 -5.23 2.64 3.80; H11 -5.85 1.88 3.31; H12 -4.73 2.18 4.67; H13 -5.90 3.43 4.19; C14 -3.45 4.42 3.42; H15 -3.08 4.22 4.43; H16 -2.60 4.71 2.78; H17 -4.12 5.30 3.47; N18 -2.05 0.31 2.02; C19 -2.54 -0.92 2.82; H20 -2.44 -1.74 2.08; C21 -1.68 -1.31 4.02; H22 -0.60 -1.32 3.79; H23 -1.85 -0.67 4.90; H24 -1.94 -2.34 4.31; C25 -4.00 -0.81 3.23; H26 -4.36 -1.80 3.54; H27 -4.14 -0.13 4.08; H28 -4.64 -0.47 2.41; H29 -0.77 2.94 1.37; Al(s) -0.07 2.27 -0.01; Al(s) 2.03 0.27 0.07; Al(s) -2.18 0.11 -0.01; Al(s) -0.14 -1.99 0.07; Al(s) -4.05 2.15 0.11"}}, "notes": ["Whatever has over nine atoms other than H is in a wider cell than the rest. Each energy is taken against its own cell's clean slab."], "run_times": ["a search for a fragment's poses with the learned potential PET-MAD (155 atoms): 1,089 s on 16 vCPUs (Intel Xeon).", "a search for a step's saddles with the learned potential PET-MAD (155 atoms): 1,465 s on 16 vCPUs (AMD EPYC).", "rev-vdW-DF2 search for a saddle and its ends in our DFT code, with the learned potential PET-MAD choosing the steps, 2 runs (155 atoms): 774 to 1,249 s each on 16 vCPUs (AMD EPYC, Intel Xeon).", "rev-vdW-DF2 relaxation of a slab in our DFT code (126 atoms): 69 s on 16 vCPUs (Intel Xeon).", "rev-vdW-DF2 single point on a slab in our DFT code, with a search for lower electronic states, 3 runs (126 to 155 atoms): 41 to 905 s each on 16 vCPUs (AMD EPYC).", "r²SCAN+rVV10 single point on a slab in our DFT code, with a search for lower electronic states, 2 runs (126 to 155 atoms): 311 to 587 s each on 16 vCPUs (Intel Xeon).", "optB88-vdW single point on a slab in our DFT code, with a search for lower electronic states, 2 runs (126 to 155 atoms): 142 to 259 s each on 16 vCPUs (Intel Xeon).", "RPBE single point on a slab in our DFT code, with a search for lower electronic states, 2 runs (126 to 155 atoms): 75 to 196 s each on 16 vCPUs (AMD EPYC, Intel Xeon).", "searches for saddles and their ends with a learned potential, and not DFT (155 atoms): 22 s on one shared H100.", "rev-vdW-DF2 force constants of an adsorbate by finite differences in our DFT code, 5 runs (155 atoms): 865 to 3,726 s each on 16 vCPUs (AMD EPYC, Intel Xeon)."]}